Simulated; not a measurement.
{"formula": "Fe8Ni", "space_group": "I4/mmm", "property": "orbital make-up of the electronic states", "method": {"name": "r²SCAN, with Löwdin's projections of the states", "program": "our DFT code", "known_error": "In our tests on 61 crystals, our DFT code and VASP agreed within 0.05 eV on a centre and 1 point on a share nine times in ten, but another choice of orbitals often changes a share by 10 to 60% of itself, and typically moves a centre by 0.1 eV, or by 0.3 for an early metal's d and 0.7 for a metal's p."}, "notes": ["Our DFT code projects the states on free atoms' orbitals, made orthogonal by Löwdin's method, and our own script averages over energy, so counts and shares are approximate.", "A shell's centre is the mean energy of the middle 80% of its filled states, over all its element's atoms, and its marks are the means around their 10% and 90% points. Its count includes its share of the bonds, so a formally empty shell has one too.", "Energies are from the Fermi level, and states are counted down to −12 eV. A shell may have gaps between its marks, so its centre is a mean and needn't be a level. Weight in a distant band can pull a mark far out, and the centre too.", "Densities of states are of both spins, and are converged to about 5%, except beside narrow peaks and in dips. Those at the Fermi level are averaged over about 0.1 eV, so beside a steep edge they take in its tail.", "The rest of the states lies in shells that aren't named, such as most elements' outer s, or in no orbital, as between the atoms. Most metals' empty p shells aren't projected on, so their neighbours' counts and shares take in part of that weight.", "The remaining notes are on the crystal's structure and ground state.", "r²SCAN can give a metal moments that are too large, or that the real one lacks, and can choose the wrong order."], "values": {"filled_shells": {"Fe 3d": {"electrons_per_atom": 6.8, "centre_eV": -2.49, "lower_mark_eV": -4.6, "upper_mark_eV": -0.8}, "Ni 3d": {"electrons_per_atom": 8.7, "centre_eV": -3.03, "lower_mark_eV": -4.7, "upper_mark_eV": -1.7}}, "states_at_the_fermi_level_per_eV_per_atom": 0.41, "mean_states_per_eV_per_atom_in_ranges_from_the_fermi_level": {"−1.5 to 0 eV": 1.24, "−0.3 to 0 eV": 0.63, "0 to 0.3 eV": 0.41, "0 to 1.5 eV": 0.61}, "shares_at_the_fermi_level_percent": {"Fe 3d": 77, "Ni 3d": 5, "the rest": 18}, "states_at_the_fermi_level_per_eV_per_atom_of_its_element": {"Fe 3d": 0.35, "Ni 3d": 0.19}}, "structure": {"cell": {"a": 8.57, "c": 2.848}, "sites": [["Fe", "8h", 0.3334, 0.3334, 0], ["Fe", "8i", 0.3332, 0, 0], ["Ni", "2a", 0, 0, 0]], "relaxed_in": "r²SCAN", "starting_structure": "a calculated one from the Alexandria database"}, "ground_state": {"method": "r²SCAN", "program": "our DFT code", "energy_above_hull_meV_per_atom": 0, "magnetic_order": "ferromagnetic"}, "notes_on_the_results": {"notes": ["Within 1.5 eV of the Fermi level the density of states, per eV and atom and averaged over about 0.1 eV, is highest (1.87) at −1.45 eV. Within 1.5 eV of the Fermi level it is lowest (0.39) at +0.05 eV."]}, "run_times": {"this_property": ["Our DFT code, r²SCAN single point with density of states (9 atoms, 13×13×13 k-mesh, 24×24×24 k-mesh for the density of states, spin-polarised): 1.8 min on 16 vCPUs (AMD EPYC)."]}}